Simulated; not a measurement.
{"formula": "Nb5Mo4Mn", "space_group": "P4/mmm", "property": "relaxed structure and formation energy", "method": {"name": "r²SCAN", "program": "dft", "known_error": "On magnetic metals in our tests, it missed measured formation enthalpies by 0.08 eV per atom and volumes by 2% on average. Its competing phases and elements may have used any of our builds. Put on one zero, their energies agreed within 0.13 meV per atom in nine of ten, but about one magnetic run in fifty ended in another state."}, "notes": ["A learned potential took the relaxation's first steps, and DFT finished it. No distortion of lower symmetry was looked for, except any that an order of spins or orbitals brings, so the crystal may be unstable against one.", "The hull is built from a list of measured and predicted phases of these elements, in the same method. Most of those were relaxed by a learned potential and then loosely by DFT, which in a few left the potential's cell as it was.", "In our tests the cohesive energies of 22 transition metals missed by 0.4 eV per atom on average, and a compound carries its elements' errors in proportion.", "The states at the Fermi level are averaged over about 0.1 eV.", "A label such as Nb1 counts that element's sites, in the structure's order.", "The formation energy is relative to bcc Nb, bcc Mo and antiferromagnetic δ-Mn (lower in r²SCAN than its usual form).", "Our list of phases has no other structure of this formula, so none was compared.", "r²SCAN can give a metal moments that are too large, or that the real one lacks, and can choose the wrong order."], "values": {"formation_energy_eV_per_atom": -0.082, "energy_above_hull_meV_per_atom": 32, "cohesive_energy_eV_per_atom": 5.87, "band_gap_eV": 0.0, "states_at_fermi_level_per_eV_per_atom": 0.66, "unenhanced_sommerfeld_coefficient_mJ_per_K2_per_mol_of_atoms": 1.57, "density_g_per_cm3": 9.11, "volume_Å3_per_atom": 16.46, "magnetic_order": "antiferromagnetic", "kind_of_order_is_decided_in_this_method": true, "net_moment_μB_per_formula_unit": 0.0, "dimensions_of_bonding": 3, "is_polar": false, "nearest_neighbours_Å": {"Nb–Mn": 2.76, "Nb–Mo": 2.76}, "neighbours": {"Nb1": "8 Mo at 2.78 Å and 6 Nb (4 at 3.21 and 2 at 3.22 Å)", "Nb2": "8 Mo at 2.79 Å and 6 Nb (1 at 3.18, 4 at 3.21 and 1 at 3.22 Å)", "Nb3": "4 Mo at 2.76 Å, 4 Mn at 2.76 Å and 6 Nb (1 at 3.14, 1 at 3.18 and 4 at 3.21 Å)", "Mo1": "8 Nb (4 at 2.78 and 4 at 2.79 Å) and 6 Mo (4 at 3.21, 1 at 3.22 and 1 at 3.23 Å)", "Mo2": "8 Nb (4 at 2.76 and 4 at 2.79 Å), 1 Mn at 3.13 Å and 5 Mo (4 at 3.21 and 1 at 3.23 Å)", "Mn": "8 Nb at 2.76 Å, 2 Mo at 3.13 Å and 4 Mn at 3.21 Å"}, "lowest_mixture_of_other_formulas": [{"formula": "Nb5Mo4", "space_group": "P-3m1", "share_of_atoms": 0.45, "formation_energy_eV_per_atom": -0.125, "structure_is_by_analogy": true}, {"formula": "NbMo", "space_group": "Pm-3m", "share_of_atoms": 0.4, "formation_energy_eV_per_atom": -0.13, "structure_is_from": "OQMD"}, {"formula": "NbMn2", "space_group": "Ama2", "share_of_atoms": 0.15, "formation_energy_eV_per_atom": -0.037}], "energy_above_that_mixture_meV_per_atom": 32}, "structure": {"cell": {"a": 3.212, "c": 15.95}, "sites": [["Nb", "1a", 0, 0, 0], ["Nb", "2g", 0, 0, 0.202], ["Nb", "2g", 0, 0, 0.4016], ["Mo", "2h", 0.5, 0.5, 0.1008], ["Mo", "2h", 0.5, 0.5, 0.3036], ["Mn", "1d", 0.5, 0.5, 0.5]], "relaxed_in": "r²SCAN", "before_relaxation": {"source": "a calculated one from the Alexandria database", "space_group": "P4/mmm", "cell": {"a": 3.21, "c": 16.007}, "sites": [["Nb", "1a", 0, 0, 0], ["Nb", "2g", 0, 0, 0.2035], ["Nb", "2g", 0, 0, 0.4056], ["Mo", "2h", 0.5, 0.5, 0.1014], ["Mo", "2h", 0.5, 0.5, 0.3045], ["Mn", "1d", 0.5, 0.5, 0.5]]}}, "run_times": {"relaxation_and_ground_state": ["The learned potential PET-OMat, first guess at the structure, which DFT may not use (10 atoms): 7 s on 4 vCPUs (AMD EPYC).", "r²SCAN single point, 2 runs (10 atoms, spin-polarised): 24 s (50 k-points) and 61 s (288 k-points, light settings) on 4 vCPUs (AMD EPYC).", "r²SCAN single point (20 atoms, 144 k-points, spin-polarised, light settings): 42 s on 16 vCPUs (AMD EPYC).", "r²SCAN relaxation, 4 runs: from 10 s (10 atoms, 256 k-points, 5 steps) to 59 s (20 atoms, 256 k-points, spin-polarised, 4 steps) on 16 vCPUs (AMD EPYC), summing to 1.8 min.", "r²SCAN single point, 5 runs (10 atoms): from 10 s (288 k-points, light settings) to 30 s (512 k-points, spin-polarised) on 4 vCPUs (AMD EPYC), summing to 97 s.", "r²SCAN single point, 7 runs (spin-polarised): from 14 s (20 atoms, 144 k-points, light settings) to 89 s (40 atoms, 72 k-points, light settings) on 16 vCPUs (AMD EPYC), summing to 4.2 min.", "r²SCAN single point with band energies (20 atoms, 256 k-points, bands at 102 k-points, spin-polarised): 59 s on 16 vCPUs (AMD EPYC).", "Together these used 2.2 vCPU-hours."]}}